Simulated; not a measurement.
{"formula": "RbFeCr2O8", "space_group": "Pnma", "property": "orbital make-up of the electronic states", "method": {"name": "r²SCAN+U (U = 2.5 eV on Fe and 1 eV on Cr), with Löwdin's projections of the states", "program": "our DFT code", "known_error": "In our tests on eleven compounds of Cr to Ni, VASP's U, which acts on other orbitals than our DFT code's, gave the d states 1 to 9 points more of the valence edge, in one made the lowest empty state another band's, and moved the d states' centre up by up to 0.4 eV and the anion's p down by up to 0.6 in the five where those were compared, while another choice of orbitals often changes a share by 10 to 60% of itself."}, "notes": ["Our DFT code projects the states on free atoms' orbitals, made orthogonal by Löwdin's method, and our own script averages over energy, so counts and shares are approximate.", "A shell's centre is the mean energy of the middle 80% of its filled states, over all its element's atoms, and its marks are the means around their 10% and 90% points. Its count includes its share of the bonds, so a formally empty shell has one too.", "What a shell has below the lowest energy that is counted, as in the 2s bands of N, O and F, is left out, so its count can be short.", "Energies are from the valence-band top, and states are counted down to −12 eV, or −17 for Rb 4p. A shell may have gaps between its marks, so its centre is a mean and needn't be a level. Weight in a distant band can pull a mark far out, and the centre too.", "The U lowers the filled states of the shell that it acts on and raises the empty ones, so these figures depend on its size.", "The shares of the highest filled and the lowest empty state are means over any states that are degenerate with them. Those within 0.3 eV can differ, since a flatter band nearby can outweigh that state.", "The rest of the states lies in shells that aren't named, such as most elements' outer s, or in no orbital, as between the atoms. Most metals' empty p shells aren't projected on, so their neighbours' counts and shares take in part of that weight.", "These states are calculated without spin–orbit coupling, which would split Rb 4p.", "The remaining notes are on the crystal's structure and ground state.", "In our tests on oxides, the gap in r²SCAN with a U missed measured ones by 0.5 eV on average, and was about as often too wide as too narrow.", "r²SCAN+U can choose the wrong magnetic order, or give one to a crystal that really has none."], "structure": {"cell": {"a": 14.593, "b": 5.467, "c": 8.803}, "sites": [["Rb", "4c", 0.1221, 0.25, 0.0487], ["Fe", "4c", 0.1576, 0.25, 0.506], ["Cr", "4c", 0.3373, 0.25, 0.2545], ["Cr", "4c", 0.4359, 0.25, 0.8155], ["O", "4c", 0.0298, 0.25, 0.5822], ["O", "4c", 0.2862, 0.25, 0.4239], ["O", "4c", 0.4448, 0.25, 0.28], ["O", "4c", 0.4594, 0.25, 0.6379], ["O", "8d", 0.1259, 0.5029, 0.3536], ["O", "8d", 0.1941, 0.5041, 0.6576]], "relaxed_in": "r²SCAN+U (U = 2.5 eV on Fe and 1 eV on Cr)", "starting_structure": "a calculated one from the Materials Project"}, "values": {"filled_shells": {"Rb 4p": {"electrons_per_atom": 6.0, "centre_eV": -8.13, "lower_mark_eV": -8.2, "upper_mark_eV": -8.1}, "Fe 3d": {"electrons_per_atom": 5.6, "centre_eV": -5.54, "lower_mark_eV": -6.7, "upper_mark_eV": -1.6}, "Cr 3d": {"electrons_per_atom": 3.9, "centre_eV": -3.63, "lower_mark_eV": -4.7, "upper_mark_eV": -2.4}, "O 2p": {"electrons_per_atom": 4.7, "centre_eV": -2.18, "lower_mark_eV": -4.5, "upper_mark_eV": -0.4}}, "shares_within_0.3_eV_of_the_valence_band_top_percent": {"O 2p": 93, "Fe 3d": 5, "Cr 3d": 1, "the rest": 1}, "shares_within_0.3_eV_of_the_conduction_band_bottom_percent": {"Fe 3d": 47, "Cr 3d": 31, "O 2p": 19, "the rest": 3}, "shares_of_the_highest_filled_state_percent": {"O 2p": 93, "Fe 3d": 5, "Cr 3d": 1, "the rest": 1}, "shares_of_the_lowest_empty_state_percent": {"Fe 3d": 47, "Cr 3d": 32, "O 2p": 18, "the rest": 3}}, "ground_state": {"method": "r²SCAN+U", "program": "our DFT code", "energy_above_hull_meV_per_atom": 0, "magnetic_order": "antiferromagnetic"}, "notes_on_the_results": {"notes": ["The highest energy at which Rb 4p holds most of the states is −8.03 eV, and the next band begins 1.30 eV above that."]}, "run_times": {"this_property": ["Our DFT code, r²SCAN+U single point with density of states (48 atoms, 45 k-points, 280-point k-mesh for the density of states, spin-polarised): 11 min on 16 vCPUs (AMD EPYC)."]}}